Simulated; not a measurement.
{"formula": "BaW16O42(P2O7)2", "space_group": "C2/m", "property": "electric field gradients and quadrupole couplings", "method": {"name": "r²SCAN+U (U = 3 eV on W)", "program": "dft", "known_error": "In our tests on 74 crystals, none a known magnet or with a U, 83 quadrupole couplings lay typically 10% from the measured ones, but small ones can be far off, and in four salts with nearly degenerate d orbitals Fe's Mössbauer splittings were mostly 1.6 to 3 times too large."}, "notes": ["The gradients are for atoms at rest. Vzz is the tensor's principal value of largest size. A coupling is the size of eQVzz/h, for the isotope's tabulated quadrupole moment Q (Stone, IAEA, INDC(NDS)-0833, 2021). A site's number counts its element's sites in the structure's order.", "Spin–orbit coupling is left out, which can move the gradients at and beside W. In our tests it moved some heavy elements' by next to nothing, and Bi's in Bi₂Se₃ by over half.", "We haven't compared a gradient at W1, W2, W3 and W4 with measurement, so the known error doesn't cover it."], "caution": "Some of these results are doubtful; see the notes after them.", "values": {"sites": {"Ba": {"Vzz_1e21_V_per_m2": -12.8, "asymmetry": 0.85, "isotope": "137Ba", "quadrupole_coupling_size_MHz": 73.2, "highest_NQR_line_MHz": 40.7}, "W1": {"Vzz_1e21_V_per_m2": 15.5, "asymmetry": 0.93}, "W2": {"Vzz_1e21_V_per_m2": -17.8, "asymmetry": 0.46}, "W3": {"Vzz_1e21_V_per_m2": 19.6, "asymmetry": 0.78}, "W4": {"Vzz_1e21_V_per_m2": 18.1, "asymmetry": 0.47}, "P": {"Vzz_1e21_V_per_m2": 4.75, "asymmetry": 0.24}, "O1": {"Vzz_1e21_V_per_m2": -2.91, "asymmetry": 0.81, "Vzz_axis": "at 90° to its shortest bond (to W)", "isotope": "17O", "quadrupole_coupling_size_MHz": 1.8, "highest_NQR_line_MHz": 0.49}, "O2": {"Vzz_1e21_V_per_m2": 4.99, "asymmetry": 0.28, "Vzz_axis": "along b (towards a neighbouring W)", "isotope": "17O", "quadrupole_coupling_size_MHz": 3.09, "highest_NQR_line_MHz": 0.913}, "O3": {"Vzz_1e21_V_per_m2": 5.1, "asymmetry": 0.03, "Vzz_axis": "along b (towards a neighbouring W)", "isotope": "17O", "quadrupole_coupling_size_MHz": 3.15, "highest_NQR_line_MHz": 0.946}, "O4": {"Vzz_1e21_V_per_m2": 2.87, "asymmetry": 0.49, "Vzz_axis": "along b (towards a neighbouring W)", "isotope": "17O", "quadrupole_coupling_size_MHz": 1.78, "highest_NQR_line_MHz": 0.511}, "O5": {"Vzz_1e21_V_per_m2": 2.21, "asymmetry": 0.84, "Vzz_axis": "along b (towards a neighbouring W)", "isotope": "17O", "quadrupole_coupling_size_MHz": 1.37, "highest_NQR_line_MHz": 0.371}, "O6": {"Vzz_1e21_V_per_m2": 14.4, "asymmetry": 0.21, "Vzz_axis": "along b", "isotope": "17O", "quadrupole_coupling_size_MHz": 8.91, "highest_NQR_line_MHz": 2.65}, "O7": {"Vzz_1e21_V_per_m2": 5.25, "asymmetry": 0.29, "Vzz_axis": "along b (towards a neighbouring W)", "isotope": "17O", "quadrupole_coupling_size_MHz": 3.25, "highest_NQR_line_MHz": 0.959}, "O8": {"Vzz_1e21_V_per_m2": 5.09, "asymmetry": 0.04, "Vzz_axis": "along b", "isotope": "17O", "quadrupole_coupling_size_MHz": 3.15, "highest_NQR_line_MHz": 0.946}, "O9": {"Vzz_1e21_V_per_m2": 1.97, "asymmetry": 0.79, "Vzz_axis": "along b (towards a neighbouring W)", "isotope": "17O", "quadrupole_coupling_size_MHz": 1.22, "highest_NQR_line_MHz": 0.334}, "O10": {"Vzz_1e21_V_per_m2": 2.73, "asymmetry": 0.75, "Vzz_axis": "along b (towards a neighbouring W)", "isotope": "17O", "quadrupole_coupling_size_MHz": 1.69, "highest_NQR_line_MHz": 0.466}, "O11": {"Vzz_1e21_V_per_m2": 2.9, "asymmetry": 0.75, "Vzz_axis": "towards a neighbouring W", "isotope": "17O", "quadrupole_coupling_size_MHz": 1.8, "highest_NQR_line_MHz": 0.495}, "O12": {"Vzz_1e21_V_per_m2": 3.17, "asymmetry": 0.15, "Vzz_axis": "towards a neighbouring W", "isotope": "17O", "quadrupole_coupling_size_MHz": 1.96, "highest_NQR_line_MHz": 0.585}, "O13": {"Vzz_1e21_V_per_m2": 2.97, "asymmetry": 0.29, "Vzz_axis": "along c (towards a neighbouring W)", "isotope": "17O", "quadrupole_coupling_size_MHz": 1.84, "highest_NQR_line_MHz": 0.543}, "O14": {"Vzz_1e21_V_per_m2": 9.7, "asymmetry": 0.33, "Vzz_axis": "towards a neighbouring P", "isotope": "17O", "quadrupole_coupling_size_MHz": 6.0, "highest_NQR_line_MHz": 1.76}, "O15": {"Vzz_1e21_V_per_m2": 3.48, "asymmetry": 0.28, "Vzz_axis": "along c (towards a neighbouring W)", "isotope": "17O", "quadrupole_coupling_size_MHz": 2.16, "highest_NQR_line_MHz": 0.637}, "O16": {"Vzz_1e21_V_per_m2": 3.25, "asymmetry": 0.05, "Vzz_axis": "along c (towards a neighbouring W)", "isotope": "17O", "quadrupole_coupling_size_MHz": 2.01, "highest_NQR_line_MHz": 0.603}, "O17": {"Vzz_1e21_V_per_m2": 9.71, "asymmetry": 0.32, "Vzz_axis": "towards a neighbouring P", "isotope": "17O", "quadrupole_coupling_size_MHz": 6.01, "highest_NQR_line_MHz": 1.77}, "O18": {"Vzz_1e21_V_per_m2": 10.9, "asymmetry": 0.01, "Vzz_axis": "towards a neighbouring P", "isotope": "17O", "quadrupole_coupling_size_MHz": 6.74, "highest_NQR_line_MHz": 2.02}, "O19": {"Vzz_1e21_V_per_m2": 2.89, "asymmetry": 0.24, "Vzz_axis": "towards a neighbouring W", "isotope": "17O", "quadrupole_coupling_size_MHz": 1.79, "highest_NQR_line_MHz": 0.53}}}, "structure": {"cell": {"a": 17.152, "b": 7.515, "c": 17.955, "beta": 114.68}, "sites": [["Ba", "2a", 0, 0, 0], ["W", "8j", 0.1032, 0.2535, 0.8566], ["W", "8j", 0.1129, 0.2492, 0.6499], ["W", "8j", 0.1293, 0.2491, 0.4494], ["W", "8j", 0.1423, 0.2507, 0.2436], ["P", "8j", 0.1698, 0.2982, 0.0642], ["O", "4f", 0.25, 0.25, 0.5], ["O", "4i", 0.1001, 0, 0.8569], ["O", "4i", 0.1223, 0, 0.2335], ["O", "4i", 0.1254, 0, 0.6677], ["O", "4i", 0.1288, 0, 0.437], ["O", "4i", 0.358, 0, 0.9417], ["O", "4i", 0.3597, 0, 0.7778], ["O", "4i", 0.373, 0, 0.1162], ["O", "4i", 0.375, 0, 0.5477], ["O", "4i", 0.3829, 0, 0.353], ["O", "8j", 0.0043, 0.2431, 0.3972], ["O", "8j", 0.0102, 0.2709, 0.1766], ["O", "8j", 0.108, 0.2714, 0.76], ["O", "8j", 0.1168, 0.2205, 0.9791], ["O", "8j", 0.1244, 0.2296, 0.552], ["O", "8j", 0.1309, 0.2712, 0.3377], ["O", "8j", 0.1365, 0.2123, 0.1217], ["O", "8j", 0.2357, 0.2147, 0.9112], ["O", "8j", 0.243, 0.2632, 0.7133]], "relaxed_in": "r²SCAN+U (U = 3 eV on W)", "starting_structure": "a measured one from the Crystallography Open Database"}, "ground_state": {"method": "r²SCAN+U", "program": "dft", "energy_above_hull_meV_per_atom": 5, "magnetic_order": "none"}, "notes_on_the_results": {"notes": ["By Löwdin's projections, O17's p orbital along the axis of Vzz holds 1.55 electrons, and the two across it 1.78 each on average; O18's p orbital along the axis of Vzz holds 1.55 electrons, and the two across it 1.79 each on average; O6's p orbital along the axis of Vzz holds 1.49 electrons, and the two across it 1.82 each on average. These counts move charge from anions to cations, so they compare only between sites with like neighbours, and to about 0.03 electron. In our tests such counts followed large changes of a gradient, but not always those of about 10%.", "At Ba, W1, W2, W3, W4 and P, a coarser mesh of k-points may change the gradient by up to a quarter, or by 0.04 × 10²¹ V/m² where it is small.", "Where the asymmetry is near 1, Vzz's sign and axis say little.", "The remaining notes are on the crystal's structure and ground state.", "The ground state's Fermi level lies about 0.7 eV above a gap of about 1.6 eV, with 6 electrons between them for every 77 atoms.", "The crystal comes out as a metal with its U, which suits insulators: a U favours moments, and an order of charges or orbitals that would open a gap can be missed."]}, "run_times": {"this_property": ["r²SCAN+U single point with electric field gradients, 2 runs (77 atoms): 2.2 min (64 k-points) and 2.8 min (120 k-points) on 16 vCPUs.", "r²SCAN+U single point (77 atoms, 108 k-points): 7.8 min on 16 vCPUs (Intel Xeon).", "Together these used 3.4 vCPU-hours."]}}